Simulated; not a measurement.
{"formula": "CuHg2BS4", "space_group": "I-4", "property": "surface energy and band edges", "of": {"face": "(0 0 1)", "terminations": ["Cu (out of CuHg), with 2 S at 1.39 Å beneath it as cut", "Hg (out of CuHg), with 2 S at 1.39 Å beneath it as cut"]}, "method": {"name": "r²SCAN on a slab", "program": "dft"}, "notes": ["The cut shares one plane's atoms unevenly between the two sides, and a face that ends in a whole plane can have very different values.", "The cut breaks 6.6 Cu–S (2.29 Å) and 6.6 Hg–S (2.55 Å) bonds per nm², for the two new faces together.", "The slab's two sides differ, so its energy and stress are their means, and any pair of numbers is in the order of the terminations.", "The slab is bare and stoichiometric. A learned potential (PET-OMat) chose its cut.", "The values leave out spin–orbit coupling.", "The remaining notes are on the crystal's structure and ground state.", "r²SCAN puts Cu's and Ag's filled d levels too high, so such a compound's gap is typically 0.6 to 1.1 eV too narrow, and can close."], "caution": "Some of these results are doubtful; see the notes after them.", "values": {"mean_surface_energy_J_per_m2": null, "ionisation_energy_eV": null, "electron_affinity_eV": null}, "structure": {"cell": {"a": 5.493, "c": 10.195}, "sites": [["Cu", "2a", 0, 0, 0], ["Hg", "2b", 0, 0, 0.5], ["Hg", "2c", 0, 0.5, 0.25], ["B", "2d", 0, 0.5, 0.75], ["S", "8g", 0.1786, 0.2794, 0.8638]], "relaxed_in": "r²SCAN", "starting_structure": "a calculated one from the Alexandria database", "slab": {"atoms": 32, "thickness_A": 20.4, "surface_cell": {"a": 5.49, "b": 5.49, "gamma": 90.0}}}, "ground_state": {"method": "r²SCAN", "program": "dft", "energy_above_hull_meV_per_atom": 34, "magnetic_order": "none"}, "notes_on_the_results": {"notes": ["As cut, the slab has an electric field inside, from a polar cut or from charge that passes between its sides, and it wasn't relaxed. Another termination of this face needn't have one. Such a field tilts a slab's levels, and makes its energy depend on its thickness. So its figures are unreliable, and none is given as a value."], "on_the_method": {"known_error": "None applies, since it gives no value."}}, "run_times": {"this_property": ["The learned potential PET-OMat, first guess at the structure, which DFT may not use (8 atoms): 8 s on 4 vCPUs (Intel Xeon).", "The learned potential PET-OMat, screening and relaxations of candidate slabs, 4 runs (at most 128 atoms): from 83 s (1 face) to 6.0 min (14 faces) on 16 vCPUs, summing to 11 min.", "r²SCAN relaxation in a fixed cell (32 atoms, 15 k-points, cell with vacuum, 8 steps): 94 s on 16 vCPUs (Intel Xeon).", "r²SCAN single point, 4 runs: from 17 s (8 atoms, 225 k-points) to 2.5 min (32 atoms, 18 k-points, cell with vacuum) on 4 vCPUs (Intel Xeon), summing to 3.8 min.", "r²SCAN relaxation in a fixed cell, 3 runs (cell with vacuum): from 78 s (48 atoms, 10 k-points, 6 steps) to 2.6 min (72 atoms, 10 k-points, 6 steps) on 16 vCPUs (Intel Xeon), summing to 6.2 min.", "r²SCAN single point, 18 runs: from 21 s (16 atoms, 108 k-points) to 12 min (144 atoms, 20 k-points, cell with vacuum) on 16 vCPUs (Intel Xeon), summing to 42 min.", "r²SCAN single point, 3 runs: from 32 s (8 atoms, 252 k-points) to 64 s (32 atoms, 6 k-points, cell with vacuum) on 4 vCPUs (Intel Xeon), summing to 2.5 min.", "r²SCAN single point with band energies, 2 runs (cell with vacuum): 1.8 min (48 atoms, 18 k-points, bands at 18 k-points) and 4.6 min (72 atoms, 12 k-points, bands at 22 k-points) on 16 vCPUs (Intel Xeon).", "r²SCAN single point with band energies, 2 runs (8 atoms, bands at 1 k-point): 14 s (5×5×5 k-mesh) and 15 s (128 k-points) on 4 vCPUs (Intel Xeon).", "HSE06 single point with band energies (8 atoms, 5×5×5 k-mesh, bands at 2 k-points): 38 s on 16 vCPUs (AMD EPYC).", "HSE06 single point, 2 runs (6 k-points, cell with vacuum): 2.7 min (32 atoms) and 6.8 min (48 atoms) on 16 vCPUs (Intel Xeon).", "Together these used 21 vCPU-hours.", "These runs were for 6 cuts of its faces together."]}}